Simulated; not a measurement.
{"formula": "Nd2O3", "space_group": "P-3m1", "property": "infrared spectrum", "method": {"name": "r²SCAN, from the harmonic vibrations at Γ and the Born charges", "program": "our DFT code", "known_error": "In our tests of r²SCAN on 200 measured infrared and Raman lines of 41 crystals, half of the frequencies were within 1.6% and nine in ten within 7%, soft ones worst, but no intensity was compared with a measurement; none of those tests used our PAW files with 4f in the core."}, "notes": ["By symmetry, the optical modes are 2A1g + 2Eg, seen in Raman spectra alone; and 2A2u + 2Eu, seen in infrared spectra alone.", "Only a few kinds of bond are examined in naming a mode's motion, so it may also stretch others.", "The lines are at their harmonic, transverse frequencies. Stability away from Γ wasn't calculated. Intensities are areas, averaged over directions and for a mole of the formula as it's written. A relative one has the largest as 100, and is null where symmetry forbids the line. Brackets give the direction of the field that is absorbed. Only the main shares of the kinetic energy are given.", "The remaining notes are on the crystal's structure and ground state.", "A real form can lie above another if it is made at high pressure or temperature. DFT can also misrank two forms, as r²SCAN puts rutile above anatase, and hcp Co above bcc.", "Nd is calculated as trivalent, with its 4f electrons held in the core, so their moment and levels are left out. Its PAW file is pslibrary's, regenerated with an added f projector that was set by agreement with VASP.", "The gap in r²SCAN is usually too narrow, but the 4f levels that are left out, above all Pr's and Tb's, can really lie inside a wide gap, and make the real one narrower still."], "caution": "The crystal's structure or ground state is in some doubt; see the notes after the results.", "values": {"infrared_active_lines": 4, "strongest_line_cm-1": 204, "its_intensity_km_per_mol": 1803, "total_intensity_km_per_mol": 4386, "highest_polar_longitudinal_frequency_cm-1": 590, "lines": [{"frequency_cm-1": 107, "symmetry": "Eg", "relative_intensity": null, "raman_active": true, "kinetic_energy": "Nd 97%"}, {"frequency_cm-1": 200, "symmetry": "A1g", "relative_intensity": null, "raman_active": true, "kinetic_energy": "Nd 98%"}, {"frequency_cm-1": 204, "symmetry": "Eu (⊥ c)", "relative_intensity": 100, "raman_active": false, "kinetic_energy": "O 92%", "motion": "stretches Nd–O"}, {"frequency_cm-1": 229, "symmetry": "A2u (∥ c)", "relative_intensity": 66, "raman_active": false, "kinetic_energy": "O 87%", "motion": "stretches Nd–O"}, {"frequency_cm-1": 425, "symmetry": "Eu (⊥ c)", "relative_intensity": 72, "raman_active": false, "kinetic_energy": "O 94%"}, {"frequency_cm-1": 434, "symmetry": "A1g", "relative_intensity": null, "raman_active": true, "kinetic_energy": "O 98%"}, {"frequency_cm-1": 463, "symmetry": "A2u (∥ c)", "relative_intensity": 5, "raman_active": false, "kinetic_energy": "O 99%"}, {"frequency_cm-1": 464, "symmetry": "Eg", "relative_intensity": null, "raman_active": true, "kinetic_energy": "O 97%"}]}, "structure": {"cell": {"a": 3.851, "c": 6.03}, "sites": [["Nd", "2d", "1/3", "2/3", 0.2478], ["O", "1a", 0, 0, 0], ["O", "2d", "1/3", "2/3", 0.6454]], "relaxed_in": "r²SCAN", "starting_structure": "a calculated one from the Materials Project"}, "ground_state": {"method": "r²SCAN", "program": "our DFT code", "energy_above_hull_meV_per_atom": 6, "magnetic_order_without_4f_moments": "none"}, "notes_on_the_results": {"notes": ["The Born charges, as means over directions and each element's atoms, are 3.92 for Nd and −2.62 for O.", "The remaining notes are on the crystal's structure and ground state.", "The crystal lies 6 meV per atom above another structure of this formula, a measured one (COD 1537846) in space group Ia-3."]}, "run_times": {"this_property": ["Our DFT code, r²SCAN DFPT Γ-point phonons, permittivity and Born charges with their ground state (5 atoms, 144 k-points, 144-point k-mesh for the field's response in a reduced basis, 864-point k-mesh for the sum of the electric susceptibility): 3.0 min on 4 vCPUs (Intel Xeon)."]}}